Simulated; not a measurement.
{"formula": "VPt2Ag", "space_group": "P4/mmm", "property": "magnetic ground state among collinear orders", "method": {"name": "r²SCAN", "program": "dft", "known_error": "On metals of V to Ni other than oxides and halides in our tests, it told rightly whether a magnet has a net moment or is an antiferromagnet in 82 of 96, made strong magnets' net moments 14% too large on average, and gave moments to 13 of 22 that have no magnetic order. Its competing phases and elements may have used any of our builds. Put on one zero, their energies agreed within 0.13 meV per atom in nine of ten, but about one magnetic run in fifty ended in another state."}, "notes": ["The moments are spins alone, and a site's is that within a sphere whose radius is about 0.4 of its atom's shortest bond.", "The values with spin–orbit coupling rest on a further run, with no atom moved and the spins started along c. All the others leave it out.", "Plain r²SCAN's moments in the antiferromagnetic metals that we tested were about right where the measured ones are large, but 1 to 2 μB too high where those are about 2 μB or less. Plain r²SCAN also gives moments, small or large, to many metals that have no magnetic order."], "caution": "Some of these results are doubtful; see the notes after them.", "structure": {"cell": {"a": 2.788, "c": 7.855}, "sites": [["V", "1a", 0, 0, 0], ["Pt", "2h", 0.5, 0.5, 0.2257], ["Ag", "1b", 0, 0, 0.5]], "relaxed_in": "r²SCAN", "starting_structure": "a calculated one from the Alexandria database"}, "values": {"magnetic_order": "antiferromagnetic", "kind_of_order_is_decided_in_this_method": true, "net_moment_μB_per_formula_unit": 0.0, "site_moments_μB": {"V": [1.27, -1.27]}, "with_spin_orbit": {"sizes_of_spin_moments_μB": {"V": 1.25}}, "without_it_on_the_same_k_points": {"sizes_of_spin_moments_μB": {"V": 1.3}}, "list_of_orders": [{"order": "the ground state's order (spins opposed in half of the V–V pairs at 2.77 Å and all at 7.87 Å)", "energy_meV_per_magnetic_atom": -33}, {"order": "spins opposed in all of the V–V pairs at 2.77 Å and all at 7.87 Å (0.9 μB on V)", "energy_meV_per_magnetic_atom": -26}, {"order": "spins opposed in all of the V–V pairs at 2.77 Å and none at 7.87 Å (0.8 μB on V)", "energy_meV_per_magnetic_atom": -22}, {"order": "no moments", "energy_meV_per_magnetic_atom": 0}]}, "ground_state": {"method": "r²SCAN", "program": "dft", "energy_above_hull_meV_per_atom": 46}, "notes_on_the_results": {"notes": ["By their coarse meshes of k-points, the list's energies can be several meV off.", "Spins are opposed in half of the V–V pairs at 2.79 Å and in all at 3.94 Å. The spins form alternating (101) layers, 2.6 Å apart.", "This is the lowest state found from ten collinear starts. The list's distances and energies, per V, are from rougher runs with fewer k-points, on the structure relaxed from parallel spins. With the two compared states relaxed and with the full k-points, this state lies 35 meV per V below the state without moments. The list leaves out further states, from +0.4 up.", "In its magnetic order, a distortion strains the crystal by up to 0.5%, which is averaged out in the structure that is given."]}}